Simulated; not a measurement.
{"series": "Loss of X from Zr(NMe2)2X2 as a radical, in the gas", "what_changes": "the ligand X", "about": "These values are gathered from the members' own records, and the series may have further members that aren't given here. A pair of members is compared in the methods that have both. The methods disagree on it if two put it in opposite orders, each by more than any stated margin, and it's otherwise too close to tell if one is within that margin. Signs are counted likewise. A percentage is null where the mean size is within the margin. Agreement between methods doesn't show that they're right.", "quantities": [{"quantity": "the reaction's enthalpy at 298 K, in kJ/mol", "methods_and_checks": ["Single points, in Gaussian bases, on PBE0-D3(BJ) structures, with shared vibrational and spin–orbit terms. CCSD(T) is in a triple-zeta basis, with MP2's correction to quadruple zeta. A member may never have been made. The check that follows covers only the members that are marked as within it. On 30 measured transition metals' bond enthalpies (nearly all to F, Cl or methyl, and none of them to Zr or Hf), ωB97M-V is off by a mean of 18 kJ/mol (4.8%), and passes the marks that were set beforehand."], "members": [{"member": "ZrCl2(NMe2)2 (X = Cl)", "ωB97M-V": 509.1, "PBE0-D3(BJ)": 500.4, "r²SCAN-D4": 505.3, "ωB97M(2)": 506.7, "CCSD(T)": 500.7}, {"member": "Zr(NH2)2(NMe2)2 (X = NH2, amido)", "ωB97M-V": 417.8, "PBE0-D3(BJ)": 398.6, "r²SCAN-D4": 390.9, "ωB97M(2)": 415.4, "CCSD(T)": 410.1}, {"member": "Zr(NMe2)2(OH)2 (X = OH, hydroxo)", "ωB97M-V": 526.9, "PBE0-D3(BJ)": 505.5, "r²SCAN-D4": 505.4, "ωB97M(2)": 524.2, "CCSD(T)": 521.1}, {"member": "Zr(NMe2)2(OiPr)2 (X = OiPr, isopropoxo)", "ωB97M-V": 487.1, "PBE0-D3(BJ)": 466.1, "r²SCAN-D4": 461.1, "ωB97M(2)": 489.2, "CCSD(T)": 492.1}], "agreement": {"margin": 4.0, "all methods": {"on_each_member's_sign": {"agree": 4, "disagree": 0}, "on_each_pair's_order": {"agree": 5, "disagree": 0, "too_close_to_tell": 1}}, "PBE0-D3(BJ) against ωB97M-V": {"on_each_member's_sign": {"agree": 4, "disagree": 0}, "on_each_pair's_order": {"agree": 6, "disagree": 0}, "mean_difference": -17.6, "mean_absolute_difference_as_percent_of_the_mean_size": 3.6, "mean_absolute_difference_in_changes_between_members_as_percent_of_their_mean_size": 11.4}, "r²SCAN-D4 against ωB97M-V": {"on_each_member's_sign": {"agree": 4, "disagree": 0}, "on_each_pair's_order": {"agree": 5, "disagree": 0, "too_close_to_tell": 1}, "mean_difference": -19.6, "mean_absolute_difference_as_percent_of_the_mean_size": 4.0, "mean_absolute_difference_in_changes_between_members_as_percent_of_their_mean_size": 21.1}, "ωB97M(2) against ωB97M-V": {"on_each_member's_sign": {"agree": 4, "disagree": 0}, "on_each_pair's_order": {"agree": 6, "disagree": 0}, "mean_difference": -1.35, "mean_absolute_difference_as_percent_of_the_mean_size": 0.5, "mean_absolute_difference_in_changes_between_members_as_percent_of_their_mean_size": 4.1}, "CCSD(T) against ωB97M-V": {"on_each_member's_sign": {"agree": 4, "disagree": 0}, "on_each_pair's_order": {"agree": 6, "disagree": 0}, "mean_difference": -4.22, "mean_absolute_difference_as_percent_of_the_mean_size": 1.4, "mean_absolute_difference_in_changes_between_members_as_percent_of_their_mean_size": 12.1}}}, {"quantity": "the length of the bond that breaks, in Å", "methods_and_checks": ["Relaxed in PBE0-D3(BJ), in the DFT code. On 33 measured gas-phase bond lengths, PBE0-D3(BJ) is off by a mean of 0.009 Å (0.5%), and passes the marks that were set beforehand."], "members": [{"member": "ZrCl2(NMe2)2 (X = Cl)", "PBE0-D3(BJ)": 2.387}, {"member": "Zr(NH2)2(NMe2)2 (X = NH2, amido)", "PBE0-D3(BJ)": 2.062}, {"member": "Zr(NMe2)2(OH)2 (X = OH, hydroxo)", "PBE0-D3(BJ)": 1.946}, {"member": "Zr(NMe2)2(OiPr)2 (X = OiPr, isopropoxo)", "PBE0-D3(BJ)": 1.938}]}]}